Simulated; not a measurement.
{"formula": "Co3Mn3S8", "space_group": "R-3m", "property": "magnetocrystalline anisotropy and orbital moments", "method": {"name": "r²SCAN with spin–orbit coupling, in the projected form, by second variation, summed by tetrahedra", "program": "dft", "known_error": "On 20 ferromagnetic metals in our tests, given their measured structures and orders, it had the measured easy direction for 16 and the anisotropy constant within a factor of two for 10, but another order can reverse its sign. r²SCAN has no unique form for spins that can tilt. On 60 random magnets with small cells, in the DFT code but with smearing, older PAW data and coarser k-meshes, the spin–orbit part in its multicollinear form, which we trust less, differed from the projected form's by a median of 21%, and had the other sign for 6. In the projected form, second variation came within 10% of self-consistent runs for 56 of the 58 of those that had both."}, "notes": ["These values belong to the calculated collinear order, which may well not be the real one, and another order would have others.", "The anisotropy is for 0 K, and includes the dipolar energy. We haven't tested the orbital moments against measurements.", "The remaining notes are on the crystal's structure and ground state.", "Without a U, r²SCAN can turn an insulating sulfide or selenide with moments into a metal, as r²SCAN did GaV₄S₈ in our tests, though most such metals had no gap in HSE06 either.", "r²SCAN can give a metal moments that are too large, or that the real one lacks, and can choose the wrong order."], "caution": "The crystal's structure or ground state is in some doubt; see the notes after the results.", "values": {"anisotropy_constant_MJ_per_m3": 0.043, "anisotropy_energy_meV_per_magnetic_atom": 0.021, "easy_axis": "c", "direction_is_clear_of_the_k_point_error": true, "spin_magnetisation_T": 0.2, "orbital_moments_μB": {"spins along c": {"Mn1": 0.003, "Mn2": 0.007}, "spins along a": {"Mn1": 0.002, "Mn2": 0.008}}}, "structure": {"cell": {"a": 6.891, "c": 17.009}, "sites": [["Co", "9d", 0.5, 0, 0.5], ["Mn", "3a", 0, 0, 0], ["Mn", "6c", 0, 0, 0.3745], ["S", "6c", 0, 0, 0.2345], ["S", "18h", 0.152, 0.848, 0.0931]], "relaxed_in": "r²SCAN", "starting_structure": "a calculated one from the Alexandria database"}, "ground_state": {"method": "r²SCAN", "program": "dft", "energy_above_hull_meV_per_atom": 46, "magnetic_order": "ferrimagnetic", "kind_of_order_is_decided_in_this_method": false}, "notes_on_the_results": {"notes": ["In the calculated order, spins are opposed in half of the Mn1–Mn2 pairs at 4.04 Å and in all of the Mn2–Mn2 pairs at 4.22 Å. An element's sites are numbered as they come in the structure. The real crystal's pattern can be another.", "Spin–orbit coupling is added to the collinear state by second variation. In r²SCAN the spin moments within atomic spheres are Co 0.03; Mn1 3.65; Mn2 3.95 and −3.90; S1 ±0.03; S2 0.00 and −0.05 μB.", "The easy axis is c. Spins at right angles to it, along a, cost 0.0211 meV per magnetic atom more, so K = 0.043 MJ/m³, to within about 0.008 from the k-points and how they are summed.", "In meV per magnetic atom, the energy along a less that along c is made of +0.0193 from spin–orbit coupling in second variation with smearing, +0.0013 from removing the smearing and +0.0004 from the dipolar fields between the atoms (without a sample's shape). Half the change in each element's spin–orbit energy is Co +0.0184, Mn +0.0036, S −0.0027. That splits what two elements cause together equally between them, and would add up to the first part if second order were exact.", "Orbital moments are means over a site's atoms, projected on orthogonalised (Löwdin) atomic orbitals, in second variation, and positive where parallel to the atom's spin.", "The anisotropy field 2|K|/M would be 0.55 T and the hardness 1.18, but no field, magnetic hardness or energy product is given as a value where μ₀M is under 0.2 T.", "The dipolar part is summed over the spin density of the run without spin–orbit coupling. It leaves out each atom's field on itself, taking an atom to be all the points that lie nearest to it. With touching spheres as the atoms, it would be −0.0021 meV per magnetic atom, in place of +0.0004.", "In its projected form, r²SCAN sees the spin density only along the direction that is being tested, so a tilt of the spins away from that direction has no exchange field.", "The finest k-mesh has 1,728 points. The directions' energies are summed on it by tetrahedra, which have no smearing but converge more slowly with the k-mesh. The density, the spin and orbital moments and the elements' shares have a Gaussian smearing of 0.1 eV. The PAW data and the cutoff, of 561 eV, are the defaults of the DFT code.", "The remaining notes are on the crystal's structure and ground state.", "The magnetic order is undecided, since most of the net moment is that of Mn spins, alone or in chains or layers, on which the other spins' couplings largely cancel, and no order was obtained that differs only in that these alternate.", "The Mn ions lie on a symmetry axis and, by a rough count from the net moment, may have their d level partly filled, and no run started from a Jahn–Teller distortion that alternates from ion to ion. So r²SCAN could have missed a gap that needs such a distortion, or an order of the orbitals or charges.", "In its magnetic order, a distortion shifts atoms by up to 0.02 Å, which is averaged out in the structure that is given."]}, "run_times": {"this_property": ["r²SCAN single point (14 atoms, 6×6×6 k-mesh, spin-polarised): 68 s on 4 vCPUs (Intel Xeon).", "NumPy and SciPy, dipolar sum over the spin density: 12 s on 4 vCPUs (Intel Xeon).", "r²SCAN single point with force-theorem magnetic anisotropy, continued from the converged state (14 atoms, 6×6×6 k-mesh, 12×12×12 k-mesh for the non-self-consistent bands, spin-polarised): 14 min on 4 vCPUs (Intel Xeon).", "Together these used 61 vCPU-minutes."]}}